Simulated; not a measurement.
{"formula": "Ca2Y4Sb3N2", "space_group": "I4/mmm", "property": "plasma frequency and Fermi velocity", "method": {"name": "r²SCAN+rVV10", "program": "The DFT code and BoltzTraP2 26.3.1", "known_error": "In our tests on 28 metals, its plasma frequencies missed the measured ones by 13% in the median and were mostly too high, most of all in the magnets Fe and FeSn, at 1.7 and 2.6 times the measured."}, "notes": ["BoltzTraP2 interpolated the bands from 218 irreducible k-points. The sums over the Fermi surface are at 300 K, without spin–orbit coupling. The plasma frequency is Drude's, unscreened. All electrons are taken to have one mean free path λ, which isn't calculated. Correlations that make electrons heavier are left out."], "values": {"plasma_frequency_eV": 1.81, "rms_fermi_velocity_1e5_m_per_s": 3.57, "resistivity_times_mean_free_path_1e-16_ohm_m2": 57.1, "lowest_plasma_frequency_eV": 0.3, "highest_plasma_frequency_eV": 2.2, "resistivity_times_mean_free_path_along_best_axis_1e-16_ohm_m2": 38.4, "resistivity_times_mean_free_path_along_worst_axis_1e-16_ohm_m2": null}, "structure": {"cell": {"a": 4.687, "c": 24.802}, "sites": [["Ca", "4e", 0, 0, 0.3063], ["Y", "8g", 0, 0.5, 0.0853], ["Sb", "2a", 0, 0, 0], ["Sb", "4e", 0, 0, 0.1766], ["N", "4e", 0, 0, 0.4035]], "relaxed_in": "r²SCAN+rVV10", "starting_structure": "a calculated one from the Alexandria database"}, "ground_state": {"method": "r²SCAN+rVV10", "program": "dft", "energy_above_hull_meV_per_atom": 104, "magnetic_order": "none"}, "notes_on_the_results": {"notes": ["The plasma frequency is 2.20 eV in the ab plane and 0.30 along c, with a root mean square of 1.81. On their own k-mesh, these sums have 0.24 states per eV and atom at the Fermi level.", "The resistivity times λ is 38.4 × 10⁻¹⁶ Ω m² in the ab plane and 2300 along c, with a harmonic mean of 57.1. A product of over 999 isn't given as a value, since it is only rough, and the k-mesh's noise can make it far too low."]}, "run_times": {"this_property": ["r²SCAN+rVV10 single point with band energies, 5 runs (11 atoms, 243 k-points): from 10 s (bands at 40 k-points) to 15 s (bands at 320 k-points) on 16 vCPUs, summing to 60 s.", "BoltzTraP2, band interpolation and Boltzmann transport, 3 runs (11 atoms, 5 bands): from 3 s (40 irreducible k-points) to 3 s (218 irreducible k-points) on 4 vCPUs (AMD EPYC), summing to 9 s.", "Together these used 17 vCPU-minutes."]}}